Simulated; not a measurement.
{"formula": "MnPd9In2", "space_group": "P4/mmm", "property": "magnetic ground state among collinear orders", "method": {"name": "r²SCAN", "program": "dft", "known_error": "On metals of V to Ni other than oxides and halides in our tests, it told rightly whether a magnet has a net moment or is an antiferromagnet in 82 of 96, made strong magnets' net moments 14% too large on average, and gave moments to 13 of 22 that have no magnetic order. Its competing phases and elements may have used any of our builds. Put on one zero, their energies agreed within 0.13 meV per atom in nine of ten, but about one magnetic run in fifty ended in another state."}, "notes": ["The moments are spins alone, and a site's is that within a sphere whose radius is about 0.4 of its atom's shortest bond.", "A label such as Pd1 counts that element's sites, in the structure's order.", "Plain r²SCAN's moments in the antiferromagnetic metals that we tested were about right where the measured ones are large, but 1 to 2 μB too high where those are about 2 μB or less. Plain r²SCAN also gives moments, small or large, to many metals that have no magnetic order."], "caution": "Some of these results are doubtful; see the notes after them.", "structure": {"cell": {"a": 3.978, "c": 11.819}, "sites": [["Mn", "1a", 0, 0, 0], ["Pd", "1c", 0.5, 0.5, 0], ["Pd", "2e", 0, 0.5, 0.5], ["Pd", "2h", 0.5, 0.5, 0.3291], ["Pd", "4i", 0, 0.5, 0.1602], ["In", "2g", 0, 0, 0.3308]], "relaxed_in": "r²SCAN", "starting_structure": "a calculated one from the Alexandria database"}, "values": {"magnetic_order": "antiferromagnetic", "kind_of_order_is_decided_in_this_method": true, "net_moment_μB_per_formula_unit": 0.0, "site_moments_μB": {"Mn": [4.12, -4.12], "Pd1": [0.19, -0.19], "Pd4": [0.1, -0.1]}, "list_of_orders": [{"order": "parallel spins", "energy_meV_per_magnetic_atom": 0}, {"order": "the ground state's order (spins opposed in none of the Mn–Mn pairs at 3.99 Å and all at 11.76 Å)", "energy_meV_per_magnetic_atom": 0.2}, {"order": "spins opposed in 1/4 of the Mn–Mn pairs at 3.99 Å and none at 11.76 Å", "energy_meV_per_magnetic_atom": 30}, {"order": "spins opposed in half of the Mn–Mn pairs at 3.99 Å and none at 11.76 Å", "energy_meV_per_magnetic_atom": 54}, {"order": "spins opposed in all of the Mn–Mn pairs at 3.99 Å and all at 11.76 Å", "energy_meV_per_magnetic_atom": 96}]}, "ground_state": {"method": "r²SCAN", "program": "dft", "energy_above_hull_meV_per_atom": 22}, "notes_on_the_results": {"notes": ["By their coarse meshes of k-points, the list's energies can be several meV off.", "Spins are parallel out to 11.25 Å, and opposed in all of the Mn–Mn pairs at 11.82 Å and in none at 11.93 Å. The spins form alternating (001) layers, 11.8 Å apart.", "This is the lowest state found from seven collinear starts. The list's distances and energies, per Mn, are from rougher runs with fewer k-points, on the structure relaxed from parallel spins. With the two compared states relaxed and with the full k-points, this state lies 4.3 meV per Mn below parallel spins. The list leaves out further states, from +60 up."]}}